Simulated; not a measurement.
{"formula": "Ti5Ga3", "space_group": "P6_3/mcm", "property": "surface energy and work function", "of": {"face": "(0 0 0 1)", "termination": "half a plane of Ti, with Ti3Ga3 at 1.32 Å beneath it as cut"}, "method": {"name": "r²SCAN on a slab", "program": "dft", "known_error": "In our r²SCAN tests on four faces of Fe and Ni, work functions were 0.25 to 1.0 eV too low, and Fe's mean surface energy matched measurement; other magnets' are untested."}, "notes": ["The slab was started in the crystal's magnetic order, and no other was tried at the face.", "The surface stress is rough: in our test on one face of a metal, it went from 0.8 to 1.9 N/m with the mesh and the thickness.", "The moments are sizes, for each element's outermost atoms, however deep those lie. Each is within a sphere whose radius is about 0.4 of its atom's shortest bond, so a change in that bond at the face changes the value by that alone.", "The cut leaves half of one plane on each side, and a face that ends in a whole plane can have very different values.", "The cut breaks 28.2 Ti–Ti (2.65 to 3.23 Å), 24.2 Ti–Ga (2.68 to 2.90 Å) and 6.0 Ga–Ga (3.10 Å) bonds per nm², for the two new faces together.", "The slab is bare and stoichiometric. A learned potential (PET-OMat) chose its cut and starting positions, from which r²SCAN relaxed it. A reconstruction may have been missed, and no other thickness was tried.", "The remaining notes are on the crystal's structure and ground state.", "A real form can lie above another if it is made at high pressure or temperature. DFT can also misrank two forms, as r²SCAN puts rutile above anatase, and hcp Co above bcc.", "r²SCAN can give a metal moments that are too large, or that the real one lacks, and can choose the wrong order."], "caution": "Some of these results are doubtful; see the notes after them.", "structure": {"cell": {"a": 7.572, "c": 5.303}, "sites": [["Ti", "4d", "1/3", "2/3", 0], ["Ti", "6g", 0.239, 0, 0.25], ["Ga", "6g", 0.6059, 0, 0.25]], "relaxed_in": "r²SCAN", "starting_structure": "a calculated one from the Materials Project", "slab": {"atoms": 32, "thickness_A": 10.6, "surface_cell": {"a": 7.57, "b": 7.57, "gamma": 120.0}}}, "values": {"surface_energy_J_per_m2": 1.84, "work_function_eV": 3.43, "tensile_surface_stress_averaged_over_directions_N_per_m": 0.8, "outer_atoms_move_out_from_slab_middle_A": {"Ti": -0.06}, "moment_within_spheres_of_topmost_atoms_μB": {"Ti": 1.1}, "their_moment_within_spheres_in_the_crystal_μB": {"Ti": 0.47}}, "ground_state": {"method": "r²SCAN", "program": "dft", "energy_above_hull_meV_per_atom": 26, "magnetic_order": "ferromagnetic"}, "notes_on_the_results": {"notes": ["Those differ slightly, which adds to the error of any difference between the runs, and can by itself fail a check.", "Another cut of this face gives 1.85 J/m², as the mean of its two sides.", "The remaining notes are on the crystal's structure and ground state.", "The crystal lies 26 meV per atom above another structure of this formula, one from the Materials Project in space group I4/mcm."]}, "run_times": {"this_property": ["The learned potential PET-OMat, first guess at the structure, which DFT may not use (16 atoms): 9 s on 4 vCPUs (AMD EPYC).", "The learned potential PET-OMat, screening and relaxations of candidate slabs, 4 runs (at most 96 atoms): from 33 s (1 face) to 4.5 min (11 faces) on 16 vCPUs, summing to 8.1 min.", "r²SCAN relaxation in a fixed cell, 5 runs (spin-polarised, cell with vacuum): from 43 s (32 atoms, 25 k-points, 5 steps) to 3.9 min (48 atoms, 20 k-points, 6 steps) on 16 vCPUs (AMD EPYC), summing to 11 min.", "r²SCAN single point, 9 runs (spin-polarised): from 25 s (16 atoms, 832 k-points) to 4.7 min (48 atoms, 48 k-points, cell with vacuum) on 16 vCPUs (AMD EPYC), summing to 20 min.", "r²SCAN relaxation in a fixed cell, with its SCF unconverged (32 atoms, 35 k-points, spin-polarised, cell with vacuum): 12 min on 16 vCPUs (AMD EPYC).", "r²SCAN relaxation in a fixed cell (32 atoms, 35 k-points, spin-polarised, cell with vacuum, 4 steps): 33 min on 32 vCPUs (AMD EPYC).", "Together these used 31 vCPU-hours.", "These runs were for 6 cuts of its faces together."]}}